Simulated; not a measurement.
{"formula": "ZrNi2Ge2", "space_group": "P4/nmm", "property": "band gap", "method": {"name": "HSE06, without phonons or spin–orbit coupling", "program": "dft", "known_error": "In our tests HSE06 closed several narrow gaps, of up to 0.3 eV, and an optical one of 0.75 eV. A zero can also be false where the real crystal has a lower symmetry."}, "caution": "The crystal's structure or ground state is in some doubt; see the notes after the results.", "structure": {"origin_choice": 2, "cell": {"a": 3.833, "c": 9.93}, "sites": [["Zr", "2c", 0.25, 0.25, 0.2388], ["Ni", "2a", 0.75, 0.25, 0], ["Ni", "2c", 0.25, 0.25, 0.6366], ["Ge", "2b", 0.75, 0.25, 0.5], ["Ge", "2c", 0.25, 0.25, 0.8647]], "relaxed_in": "r²SCAN", "starting_structure": "a calculated one from the Alexandria database"}, "values": {"band_gap_eV": 0.0}, "ground_state": {"method": "r²SCAN", "program": "dft", "energy_above_hull_meV_per_atom": 59, "band_gap_eV": 0.0, "magnetic_order": "none"}, "notes_on_the_results": {"notes": ["The remaining notes are on the crystal's structure and ground state.", "Another structure of this formula, one built by analogy with a form of ZrNi₂Si₂, in space group I4/mmm, lies 10 meV per atom below the crystal."]}, "run_times": {"this_property": ["HSE06 single point with band energies (10 atoms, 147 k-points, bands at 15 k-points): 17 s on 16 vCPUs (AMD EPYC)."]}}